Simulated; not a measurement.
{"material": "amorphous Ge₁₅In₁₃Se₇₂", "nominal_atomic_percent": {"Ge": 15.0, "In": 13.0, "Se": 72.0}, "how_its_cells_were_made": "A learned potential (a NEP) cooled 6 melts of about 100 atoms (starting temperature 1200 K) at 0.7 K/ps, under 0.3 GPa, and another, PET-MAD, annealed them. VASP, in r²SCAN+rVV10 without spin, then relaxed each glass's atoms and volume at 0 K. The melts were cooled under a load, which was chosen to bring six trial glasses near their measured densities. So fast a quench leaves more disorder than a real glass has, and the composition may really crystallise or unmix.", "cells": 6, "density": {"method": "The volume that VASP's r²SCAN+rVV10 gave after the learned potential's quench.", "known_error": "It was about 4% under the measured density in 32 chalcogenide glasses and films.", "g_per_cm3": 4.61}, "thermal_conductivity": {"method": "Calculated by the harmonic theory of Allen and Feldman, in r²SCAN+rVV10 without spin, by our plane-wave PAW DFT code. That relaxed each cell's atoms again at its volume, to 0.003 eV/Å, and found its force constants by perturbation theory, at 300 eV and Γ. They were interpolated to 4×4×4 wavevectors, with the long-ranged forces of the Born charges. Those forces are left out in cells 1, 2 and 5, where the filled and empty levels at that k-point, which may be a defect's, lie within 0.5 eV, and the levels there are smeared by 0.05 eV. A mode's diffusivity sums its couplings to the others by the heat flux, and we gave that sum's delta function a Gaussian's standard deviation of 0.38 to 0.4 meV, which is four spacings of the lower half of the modes. The modes have Bose–Einstein statistics, and the structure is frozen at every temperature. Anharmonicity, the long free paths of sound waves, any electrons' heat and a film's interfaces are left out.", "known_error": "It usually reads low, and it failed its check on changes. For about 35 chalcogenide glasses and films at room temperature, it gave a median of about 0.75 of the measured value, and 0.6 to 1.15 for eight in ten. Most bulk selenides read about 0.7, as did Ge₂Sb₂Te₅, the best-measured film, while one laboratory's films and two Te-rich glasses mostly read high. It followed the changes among bulk Ge–Ga–Se glasses, but among like tellurides it did worse than assuming none. Other temperatures are unchecked, and many such glasses soften or crystallise below 600 K.", "numerical_tests": "In tests on about ten chalcogenide cells, another k-point moved the value at 300 K by up to 4%, and the recommended 500 eV by about 1% at most. Leaving out the Born charges' forces lowered it by 2 to 6%. VASP's force constants, with our own sum, gave 7% more in one cell. Twice the atoms moved GeSe₂'s by −1 ± 3%.", "cautions": ["Some of these results are doubtful; see the notes after them."], "at_300_k_w_per_m_k": 0.144, "its_standard_error_over_the_cells": 0.001, "by_cell_at_300_k_w_per_m_k": {"1": 0.142, "2": 0.142, "3": 0.141, "4": 0.148, "5": 0.146, "6": 0.144}, "thermal_diffusivity_at_300_k_mm2_per_s": 0.109, "by_temperature_w_per_m_k": {"100 K": 0.131, "150 K": 0.138, "200 K": 0.141, "250 K": 0.143, "300 K": 0.144, "400 K": 0.145, "500 K": 0.145, "600 K": 0.145}, "notes_on_the_results": {"cautions": ["In cell 2, some interpolated modes away from Γ are imaginary, and are left out."]}}, "minimum_thermal_conductivity": {"method": "Cahill and Pohl's formula, for comparison, with the speeds of sound from Voigt's averages of VASP's r²SCAN+rVV10 elastic constants. For those a learned potential proposed how the ions follow a strain.", "known_error": "It reads high. For about 35 chalcogenides, the value at 300 K was a median 1.3 times the measured one, and 1.1 to 2.1 for eight in ten. Such cells' Young's moduli average about 14% under the measured ones, so the speeds are probably a little low.", "longitudinal_and_transverse_speeds_km_per_s": [2.3, 1.23], "at_300_k_w_per_m_k": 0.27, "at_high_temperature_w_per_m_k": 0.28}, "thermodynamics": {"method": "Our harmonic sums over the same r²SCAN+rVV10 modes of our DFT code, at constant volume.", "known_error": "They weren't checked against measurements. They leave out anharmonicity, expansion, the glass transition and the configurational entropy.", "heat_capacity_j_per_g_k": {"100 K": 0.212, "150 K": 0.251, "200 K": 0.271, "250 K": 0.281, "300 K": 0.287, "400 K": 0.293, "500 K": 0.296, "600 K": 0.298}, "vibrational_entropy_at_300_k_j_per_k_and_mole_of_atoms": 41.7, "zero_point_energy_mev_per_atom": 26.1}, "vibrations": {"method": "Our sums over the same harmonic r²SCAN+rVV10 modes and Allen–Feldman diffusivities of our DFT code, with the cells pooled. A participation ratio is 1 where all atoms share a mode's energy equally.", "known_error": "They weren't checked against measurements. In four cells of various glasses, VASP's wavenumbers agreed within about 5 cm⁻¹ (root mean square). So small a cell describes the lowest band poorly, and overstates a localised mode's participation ratio.", "columns": ["per cent of the modes", "their mean diffusivity in mm²/s", "per cent of the conductivity at 300 K", "their mean participation ratio at Γ", "per cent of the infrared intensity at Γ, by the Born charges of cells 3, 4 and 6"], "by_wavenumber_per_cm": {"0 to 20": [2.5, 0.475, 11.2, 0.34, 0.2], "20 to 40": [8.9, 0.275, 23.7, 0.46, 1.2], "40 to 60": [11.1, 0.199, 21.3, 0.44, 2.3], "60 to 80": [11.3, 0.154, 16.5, 0.45, 3.3], "80 to 100": [9.5, 0.122, 11.0, 0.42, 3.2], "100 to 120": [7.7, 0.08, 5.8, 0.33, 3.4], "120 to 140": [5.2, 0.05, 2.4, 0.24, 3.2], "140 to 160": [4.0, 0.023, 0.9, 0.13, 5.7], "160 to 180": [4.7, 0.024, 1.0, 0.12, 6.7], "180 to 200": [6.3, 0.025, 1.4, 0.16, 11.1], "200 to 220": [4.9, 0.022, 1.0, 0.13, 10.9], "220 to 240": [4.9, 0.017, 0.7, 0.1, 11.2], "240 to 260": [5.4, 0.021, 1.0, 0.11, 10.7], "260 to 280": [6.2, 0.021, 1.1, 0.11, 10.5], "280 to 300": [4.2, 0.017, 0.6, 0.09, 7.8], "300 to 320": [3.3, 0.015, 0.4, 0.07, 8.0], "320 to 340": [0.1, 0.003, 0.0, 0.05, 0.5]}}, "dielectric_response": {"method": "Perturbation theory in r²SCAN+rVV10 by our DFT code, on one shifted k-point, with the ions' part from the harmonic modes at Γ. One soft mode can dominate that part in a cell, so these are medians over cells 3, 4 and 6.", "known_error": "These weren't checked against measurements, and defect levels in a quenched cell's gap can inflate them. In 99 chalcogenide cells the electronic constant was a median 6% above that of a method in VASP, and the static one 9%. In cell 6, the program warned that the k-points may be too few for this response.", "electronic_dielectric_constant": 7.1, "static_dielectric_constant": 12.9, "mean_born_charges_e": {"Ge": 2.48, "In": 2.84, "Se": -1.03}}, "run_times": ["r²SCAN+rVV10 relaxation, perturbation theory and Allen–Feldman sums in our DFT code, 3 runs (97 to 103 atoms): 917 to 1,460 s each on 16 vCPUs (AMD EPYC).", "r²SCAN+rVV10 relaxation, perturbation theory with a field and Allen–Feldman sums in our DFT code, 3 runs (97 to 103 atoms): 1,041 to 1,238 s each on 16 vCPUs (AMD EPYC)."]}